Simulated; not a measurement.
{"formula": "K2Ag4S3", "space_group": "C2/m", "property": "phonon spectrum", "method": {"name": "harmonic phonons by finite displacements in r²SCAN", "program": "The DFT code for the forces and phonopy 4.13 for the interpolation, with our own scripts for the force constants and sums", "known_error": "In our tests of r²SCAN on insulators without moments, the highest optical frequency at Γ, without any longitudinal shift, was typically 1.3% from the measured one (91 crystals) and the entropy at 298 K 1.2% (62), with nine in ten within about 6 and 4%, but one soft polar mode was 30% too low."}, "notes": ["The force constants are from frozen waves at 6 distinct wavevectors, on a superlattice that is at least 8 Å across.", "The LO–TO splitting is from Born charges and ε∞ found by perturbation theory with r²SCAN.", "The optical frequencies at Γ are without the shift of the longitudinal modes.", "On a superlattice under 10 Å across the displacements may be off by 5% or more, since it has few of the long waves on which they rest.", "The sums over the modes are given whether or not the crystal survives to each temperature, and leave out anharmonicity and thermal expansion.", "An instability between the calculated wavevectors could be missed, as could a weak one to a uniform strain.", "The Debye temperature is that of a Debye spectrum with the same mean frequency, and can lie far from the usual one, which rests on the sound waves.", "The dispersion's lines are in the reciprocal axes of the conventional cell, and run from Γ up to the wave that doubles the primitive cell. A point with * is interpolated, which is least sure for the lowest branches, and can make a real mode imaginary. At ζ = 0 the longitudinal modes have their shift for that direction. On a superlattice under 10 Å across, a low mode with * can be off by half or more, as one was in our test of HfVGe.", "Wavevectors q are in the reciprocal axes of the conventional cell.", "The remaining notes are on the crystal's structure and ground state.", "r²SCAN puts Cu's and Ag's filled d levels too high, so such a compound's gap is typically 0.6 to 1.1 eV too narrow, and can close."], "structure": {"cell": {"a": 17.573, "b": 4.265, "c": 11.586, "beta": 108.25}, "sites": [["K", "4i", 0.1679, 0, 0.3404], ["K", "4i", 0.3134, 0, 0.1587], ["Ag", "4i", 0.092, 0, 0.0111], ["Ag", "4i", 0.0888, 0, 0.5848], ["Ag", "4i", 0.4777, 0, 0.8677], ["Ag", "4i", 0.4868, 0, 0.6223], ["S", "4i", 0.0332, 0, 0.7753], ["S", "4i", 0.3378, 0, 0.886], ["S", "4i", 0.354, 0, 0.4595]], "relaxed_in": "r²SCAN", "starting_structure": "a measured one from the Crystallography Open Database"}, "values": {"has_imaginary_modes": false, "highest_frequency_cm-1": 290, "optical_frequencies_at_gamma_cm-1": [25, 34, 39, 45, 48, 50, 50, 52, 56, 59, 63, 64, 67, 70, 74, 77, 80, 85, 85, 86, 89, 91, 96, 96, 101, 104, 113, 113, 119, 120, 126, 131, 135, 136, 143, 147, 148, 158, 165, 173, 186, 200, 207, 224, 228, 234, 246, 246, 255, 259, 260], "highest_longitudinal_frequency_at_gamma_cm-1": 268, "frequencies_at_zone_boundary_cm-1": {"q = (1/2, 1/2, 0)": [16, 17, 24, 38, 40, 43, 47, 53, 54, 54, 58, 59, 60, 62, 68, 69, 72, 74, 75, 85, 88, 93, 98, 101, 103, 105, 108, 111, 112, 115, 119, 121, 124, 125, 130, 131, 157, 159, 160, 164, 187, 194, 214, 223, 223, 224, 233, 237, 250, 250, 257, 261, 286, 290], "q = (1/2, 1/2, 1/2)": [17, 17, 34, 37, 40, 43, 44, 52, 52, 55, 57, 59, 61, 63, 68, 69, 71, 73, 76, 78, 93, 97, 99, 101, 102, 102, 109, 110, 114, 114, 117, 120, 124, 125, 131, 132, 158, 158, 159, 163, 188, 195, 217, 220, 223, 224, 234, 237, 249, 252, 256, 261, 286, 290], "q = (1, 0, 0)": [19, 24, 24, 35, 37, 43, 45, 45, 48, 51, 54, 57, 59, 65, 67, 68, 69, 74, 75, 82, 83, 87, 87, 89, 93, 93, 94, 100, 109, 112, 115, 116, 117, 124, 131, 136, 137, 140, 149, 150, 158, 174, 179, 184, 199, 207, 231, 233, 236, 249, 254, 256, 260, 266], "q = (0, 0, 1/2)": [22, 24, 24, 25, 29, 40, 44, 48, 50, 53, 55, 57, 60, 64, 69, 70, 72, 72, 74, 75, 81, 82, 85, 87, 92, 96, 99, 103, 103, 111, 115, 117, 125, 128, 130, 133, 136, 139, 150, 153, 169, 177, 185, 187, 200, 207, 224, 230, 243, 246, 250, 255, 259, 260], "q = (1, 0, 1/2)": [23, 24, 30, 31, 33, 42, 42, 47, 49, 51, 55, 57, 59, 65, 67, 69, 72, 74, 74, 75, 83, 86, 87, 88, 94, 94, 99, 102, 109, 109, 117, 118, 121, 125, 127, 130, 134, 135, 148, 152, 164, 178, 184, 185, 199, 207, 224, 231, 241, 249, 254, 254, 260, 261]}, "dispersion_cm-1": {"(ζ, 0, 0)": {"ζ = 0": [0, 0, 0, 25, 34, 39, 45, 48, 50, 50, 52, 56, 59, 63, 64, 67, 70, 73, 77, 80, 85, 85, 86, 89, 91, 96, 96, 101, 104, 113, 113, 119, 120, 131, 134, 135, 136, 143, 147, 148, 158, 172, 177, 186, 200, 207, 228, 233, 238, 246, 255, 259, 260, 264], "ζ = 1/2*": [13, 17, 25, 29, 34, 40, 45, 46, 49, 50, 53, 56, 60, 63, 65, 67, 70, 73, 76, 81, 84, 86, 86, 89, 90, 95, 96, 101, 106, 113, 114, 117, 119, 128, 132, 136, 137, 140, 148, 150, 157, 173, 178, 186, 199, 207, 229, 233, 237, 247, 254, 258, 260, 265], "ζ = 1": [19, 24, 24, 35, 37, 43, 45, 45, 48, 51, 54, 57, 59, 65, 67, 68, 69, 74, 75, 82, 83, 87, 87, 89, 93, 93, 94, 100, 109, 112, 115, 116, 117, 124, 131, 136, 137, 140, 149, 150, 158, 174, 179, 184, 199, 207, 231, 233, 236, 249, 254, 256, 260, 266]}, "(0, ζ, 0)": {"ζ = 0": [0, 0, 0, 25, 34, 39, 45, 48, 50, 50, 52, 56, 59, 64, 65, 67, 70, 73, 77, 82, 85, 85, 85, 89, 91, 96, 96, 101, 104, 113, 113, 120, 126, 131, 135, 136, 143, 147, 148, 158, 165, 173, 177, 186, 200, 215, 224, 228, 234, 246, 246, 255, 260, 268], "ζ = 1/2*": [16, 17, 25, 38, 40, 43, 47, 53, 53, 55, 58, 59, 61, 62, 68, 69, 72, 73, 75, 85, 88, 94, 99, 101, 102, 103, 109, 112, 113, 113, 120, 121, 124, 124, 129, 132, 157, 159, 160, 164, 187, 194, 214, 223, 223, 224, 233, 237, 249, 253, 256, 261, 286, 290], "ζ = 1": [19, 24, 24, 35, 37, 43, 45, 45, 48, 51, 54, 57, 59, 65, 67, 68, 69, 74, 75, 82, 83, 87, 87, 89, 93, 93, 94, 100, 109, 112, 115, 116, 117, 124, 131, 136, 137, 140, 149, 150, 158, 174, 179, 184, 199, 207, 231, 233, 236, 249, 254, 256, 260, 266]}, "(0, 0, ζ)": {"ζ = 0": [0, 0, 0, 25, 34, 39, 45, 48, 50, 51, 52, 56, 63, 63, 64, 67, 71, 73, 77, 80, 85, 85, 85, 89, 91, 96, 96, 101, 104, 113, 113, 119, 120, 127, 131, 135, 136, 143, 148, 158, 165, 173, 186, 188, 200, 207, 225, 228, 243, 246, 250, 255, 259, 260], "ζ = 1/4*": [12, 14, 25, 26, 31, 37, 43, 47, 49, 53, 55, 57, 62, 63, 67, 68, 71, 72, 76, 79, 81, 85, 85, 90, 91, 96, 97, 102, 104, 112, 114, 118, 121, 128, 131, 133, 135, 142, 149, 156, 167, 176, 185, 188, 200, 207, 224, 229, 243, 246, 250, 255, 259, 260], "ζ = 1/2": [22, 24, 24, 25, 29, 40, 44, 48, 50, 53, 55, 57, 60, 64, 69, 70, 72, 72, 74, 75, 81, 82, 85, 87, 92, 96, 99, 103, 103, 111, 115, 117, 125, 128, 130, 133, 136, 139, 150, 153, 169, 177, 185, 187, 200, 207, 224, 230, 243, 246, 250, 255, 259, 260]}}, "density_of_states": {"bin_width_cm-1": 20, "percent_of_modes": [1, 7, 15, 13, 11, 12, 8, 6, 4, 4, 4, 7, 6, 2, 2]}, "mean_frequency_cm-1": 123, "mean_frequency_by_element_cm-1": {"K": 112, "Ag": 76, "S": 193}, "debye_temperature_of_the_mean_frequency_K": 236, "widest_gap_cm-1": 0, "zero_point_energy_meV_per_atom": 22.8, "vibrational_free_energy_meV_per_atom": {"50 K": 21, "100 K": 14, "200 K": -14, "298 K": -54, "600 K": -219, "1000 K": -498}, "vibrational_entropy_J_per_K_mol_atoms": {"50 K": 8.5, "100 K": 19.2, "200 K": 33.9, "298 K": 43.3, "600 K": 60.4, "1000 K": 73.1}, "isochoric_heat_capacity_J_per_K_mol_atoms": {"50 K": 11.9, "100 K": 18.9, "200 K": 23.0, "298 K": 24.0, "600 K": 24.7, "1000 K": 24.9}, "isochoric_specific_heat_at_298_K_J_per_g_K": 0.357, "mean_on_site_force_constant_N_per_m": {"K": 31, "Ag": 52, "S": 78}, "rms_displacement_along_one_axis_at_298_K_Å": {"K": 0.147, "Ag": 0.172, "S": 0.139}, "rms_displacement_along_one_axis_at_0_K_Å": {"K": 0.065, "Ag": 0.053, "S": 0.06}, "rms_displacement_by_axis_at_298_K_Å": {"K": {"a": 0.143, "b": 0.156, "c": 0.142}, "Ag": {"a": 0.178, "b": 0.181, "c": 0.163}, "S": {"a": 0.151, "b": 0.13, "c": 0.138}}}, "ground_state": {"method": "r²SCAN", "program": "dft", "energy_above_hull_meV_per_atom": 0, "magnetic_order": "none"}, "notes_on_the_results": {"notes": ["The zone's boundary is listed only where a wave doubles the cell. The softest mode there has 94% of its kinetic energy on Ag. Ag moves furthest.", "The spectrum has no gap wider than 6 cm⁻¹."]}, "run_times": {"this_property": ["r²SCAN single point, 145 runs: from 24 s (18 atoms, 192 k-points) to 5.8 min (36 atoms, 96 k-points) on 16 vCPUs, summing to 5.1 h.", "r²SCAN DFPT permittivity and Born charges with their ground state (18 atoms, 120 k-points, further k-points of its own for the field's response): 4.6 min on 16 vCPUs (Intel Xeon).", "phonopy, phonon spectrum and thermal properties from given force constants (18 atoms): 6 s on 4 vCPUs (AMD EPYC).", "phonopy, phonon density of states from given force constants (18 atoms): 4 s on 4 vCPUs (AMD EPYC).", "phonopy, phonon dispersion from given force constants (18 atoms): 2 s on 4 vCPUs (AMD EPYC).", "Together these used 84 vCPU-hours."]}}